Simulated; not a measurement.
{"formula": "C12H13ClN2O3", "space_group": "P2_1", "property": "electric field gradients and quadrupole couplings", "method": {"name": "r²SCAN+rVV10", "program": "dft", "known_error": "In our tests on 74 crystals, 83 quadrupole couplings of various elements lay typically 10% from the measured ones, and within 25% four times in five, though small ones can be far off."}, "notes": ["The gradients are for atoms at rest. Vzz is the tensor's principal value of largest size. A coupling is the size of eQVzz/h, for the isotope's tabulated quadrupole moment Q (Stone, IAEA, INDC(NDS)-0833, 2021). A site's number counts its element's sites in the structure's order.", "Our tests had no ²H, and no ¹⁴N in a molecule. Where water or a CH₃, NH₃ or NH₄ group turns, a measured coupling is an average, and can be far smaller.", "The remaining notes are on the crystal's structure and ground state.", "In a crystal of molecules, the gap in r²SCAN+rVV10 was typically 35 to 45% narrower than by G₀W₀ in our tests."], "caution": "Some of these results are doubtful; see the notes after them.", "values": {"sites": {"C1": {"Vzz_1e21_V_per_m2": 2.99, "asymmetry": 0.16}, "C2": {"Vzz_1e21_V_per_m2": 2.95, "asymmetry": 0.07}, "C3": {"Vzz_1e21_V_per_m2": 3.03, "asymmetry": 0.12}, "C4": {"Vzz_1e21_V_per_m2": 2.71, "asymmetry": 0.2}, "C5": {"Vzz_1e21_V_per_m2": 5.38, "asymmetry": 0.07}, "C6": {"Vzz_1e21_V_per_m2": -1.35, "asymmetry": 0.15}, "C7": {"Vzz_1e21_V_per_m2": 2.71, "asymmetry": 0.16}, "C8": {"Vzz_1e21_V_per_m2": 2.92, "asymmetry": 0.33}, "C9": {"Vzz_1e21_V_per_m2": -0.7, "asymmetry": 0.66}, "C10": {"Vzz_1e21_V_per_m2": 2.87, "asymmetry": 0.58}, "C11": {"Vzz_1e21_V_per_m2": -0.57, "asymmetry": 0.71}, "C12": {"Vzz_1e21_V_per_m2": -0.51, "asymmetry": 0.67}, "H1": {"Vzz_1e21_V_per_m2": 2.61, "asymmetry": 0.09, "isotope": "2H", "quadrupole_coupling_size_MHz": 0.18, "highest_NQR_line_MHz": 0.139}, "H2": {"Vzz_1e21_V_per_m2": 2.88, "asymmetry": 0.07, "isotope": "2H", "quadrupole_coupling_size_MHz": 0.199, "highest_NQR_line_MHz": 0.152}, "H3": {"Vzz_1e21_V_per_m2": 2.88, "asymmetry": 0.05, "isotope": "2H", "quadrupole_coupling_size_MHz": 0.199, "highest_NQR_line_MHz": 0.151}, "H4": {"Vzz_1e21_V_per_m2": 2.89, "asymmetry": 0.06, "isotope": "2H", "quadrupole_coupling_size_MHz": 0.199, "highest_NQR_line_MHz": 0.153}, "H5": {"Vzz_1e21_V_per_m2": 2.93, "asymmetry": 0.05, "isotope": "2H", "quadrupole_coupling_size_MHz": 0.202, "highest_NQR_line_MHz": 0.154}, "H6": {"Vzz_1e21_V_per_m2": 2.64, "asymmetry": 0.09, "isotope": "2H", "quadrupole_coupling_size_MHz": 0.182, "highest_NQR_line_MHz": 0.141}, "H7": {"Vzz_1e21_V_per_m2": 2.68, "asymmetry": 0.03, "isotope": "2H", "quadrupole_coupling_size_MHz": 0.185, "highest_NQR_line_MHz": 0.14}, "H8": {"Vzz_1e21_V_per_m2": 2.72, "asymmetry": 0.02, "isotope": "2H", "quadrupole_coupling_size_MHz": 0.188, "highest_NQR_line_MHz": 0.142}, "H9": {"Vzz_1e21_V_per_m2": 2.9, "asymmetry": 0.07, "isotope": "2H", "quadrupole_coupling_size_MHz": 0.201, "highest_NQR_line_MHz": 0.154}, "H10": {"Vzz_1e21_V_per_m2": 2.68, "asymmetry": 0.02, "isotope": "2H", "quadrupole_coupling_size_MHz": 0.185, "highest_NQR_line_MHz": 0.14}, "H11": {"Vzz_1e21_V_per_m2": 2.71, "asymmetry": 0.03, "isotope": "2H", "quadrupole_coupling_size_MHz": 0.187, "highest_NQR_line_MHz": 0.142}, "H12": {"Vzz_1e21_V_per_m2": 2.71, "asymmetry": 0.02, "isotope": "2H", "quadrupole_coupling_size_MHz": 0.187, "highest_NQR_line_MHz": 0.141}, "H13": {"Vzz_1e21_V_per_m2": 2.68, "asymmetry": 0.04, "isotope": "2H", "quadrupole_coupling_size_MHz": 0.186, "highest_NQR_line_MHz": 0.141}, "O1": {"Vzz_1e21_V_per_m2": 16.5, "asymmetry": 0.7, "isotope": "17O", "quadrupole_coupling_size_MHz": 10.2, "highest_NQR_line_MHz": 2.84}, "O2": {"Vzz_1e21_V_per_m2": 21.0, "asymmetry": 0.96, "isotope": "17O", "quadrupole_coupling_size_MHz": 13.0, "highest_NQR_line_MHz": 3.46}, "O3": {"Vzz_1e21_V_per_m2": 21.7, "asymmetry": 0.34, "isotope": "17O", "quadrupole_coupling_size_MHz": 13.4, "highest_NQR_line_MHz": 3.95}, "N1": {"Vzz_1e21_V_per_m2": 11.9, "asymmetry": 0.35, "isotope": "14N", "quadrupole_coupling_size_MHz": 5.89, "highest_NQR_line_MHz": 4.93}, "N2": {"Vzz_1e21_V_per_m2": 5.89, "asymmetry": 0.87, "isotope": "14N", "quadrupole_coupling_size_MHz": 2.91, "highest_NQR_line_MHz": 2.82}, "Cl": {"Vzz_1e21_V_per_m2": 39.9, "asymmetry": 0.08, "Vzz_axis": "towards a neighbouring C", "isotope": "35Cl", "quadrupole_coupling_size_MHz": 78.9, "highest_NQR_line_MHz": 39.5}}}, "structure": {"cell": {"a": 7.399, "b": 10.75, "c": 7.53, "beta": 90.91}, "sites": [["C", "2a", 0.0273, 0, 0.3324], ["C", "2a", 0.0316, 0.8734, 0.3715], ["C", "2a", 0.1099, 0.2975, 0.6848], ["C", "2a", 0.1195, 0.5498, 0.76], ["C", "2a", 0.123, 0.9259, 0.885], ["C", "2a", 0.16, 0.4305, 0.2568], ["C", "2a", 0.2574, 0.3482, 0.7763], ["C", "2a", 0.2656, 0.4752, 0.8132], ["C", "2a", 0.2708, 0.0154, 0.938], ["C", "2a", 0.3123, 0.483, 0.3462], ["C", "2a", 0.4223, 0.9473, 0.0375], ["C", "2a", 0.4264, 0.535, 0.9043], ["H", "2a", 0.0673, 0.8773, 0.9994], ["H", "2a", 0.1055, 0.1986, 0.657], ["H", "2a", 0.1386, 0.0597, 0.3736], ["H", "2a", 0.1211, 0.6485, 0.7905], ["H", "2a", 0.1445, 0.8346, 0.4455], ["H", "2a", 0.1703, 0.8577, 0.7882], ["H", "2a", 0.2148, 0.0889, 0.0215], ["H", "2a", 0.3233, 0.06, 0.8187], ["H", "2a", 0.3674, 0.2877, 0.8178], ["H", "2a", 0.3668, 0.9013, 0.1546], ["H", "2a", 0.3793, 0.5886, 1.0187], ["H", "2a", 0.4759, 0.8729, 0.9535], ["H", "2a", 0.4825, 0.6045, 0.8139], ["O", "2a", 0.0223, 0.497, 0.1994], ["O", "2a", 0.3388, 0.2784, 0.3211], ["O", "2a", 0.4296, 0.8829, 0.5388], ["N", "2a", 0.1758, 0.3097, 0.2407], ["N", "2a", 0.423, 0.3903, 0.3866], ["Cl", "2a", 0.3624, 0.6308, 0.3976]], "relaxed_in": "r²SCAN+rVV10", "starting_structure": "a measured one from the Crystallography Open Database"}, "ground_state": {"method": "r²SCAN+rVV10", "program": "dft", "energy_above_hull_meV_per_atom": 403, "magnetic_order": "none"}, "notes_on_the_results": {"notes": ["Among the atoms of Cl, Vzz lies along 2 different directions.", "By Löwdin's projections, Cl's p orbital along the axis of Vzz holds 1.19 electrons, and the two across it 1.91 each on average. These counts move charge from anions to cations, so they compare only between sites with like neighbours, and to about 0.03 electron. In our tests such counts followed large changes of a gradient, but not always those of about 10%.", "Where the asymmetry is near 1, Vzz's sign and axis say little."]}, "run_times": {"this_property": ["r²SCAN+rVV10 single point with electric field gradients (62 atoms, 72 k-points): 48 s on 16 vCPUs (Intel Xeon).", "r²SCAN+rVV10 single point (62 atoms, 72 k-points): 68 s on 16 vCPUs (Intel Xeon).", "Together these used 31 vCPU-minutes."]}}